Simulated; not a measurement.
{"formula": "RhPd3", "space_group": "Pm-3m", "property": "optical response and colour of a metal", "method": {"name": "r²SCAN", "program": "dft", "known_error": "In our tests on 21 metals, its reflectance near 633 nm missed the measured one by 4 percentage points in the median, but by 19 to 28 in copper, TiN and AuAl₂, and in an earlier test by 38 in VN."}, "notes": ["The spectrum is that of independent particles, without local fields or spin–orbit coupling. The free electrons' damping isn't calculated, but taken as 0.1 eV. The transitions between bands are smeared by 0.1 eV, and their lifetimes, which would smooth peaks and dips, are left out.", "A reflectance is a flat surface's at normal incidence, and the colour is that of its mirror reflection in daylight. They and ε are means over polarisations. The film is free-standing and has that mean ε, and the sunlight is AM1.5G. The sphere is far smaller than the wavelength, and a value for a range is a mean over photon energy.", "These are the figures of the magnetic order that is given, and can change much with that order. The plasma energy and colour can be far off if the moments are false.", "The lowest plasmon is taken as the first energy at which ε₁ rises through zero with an ε₂ under 2, or under 5 if that zero is sharp. The strongest peak of energy loss can lie far higher. Over 8 eV ε₁ often grazes zero, so the plasmon can be many eV wide, and another zero could have counted. Its energy hasn't been tested against measurement.", "The remaining notes are on the crystal's structure and ground state.", "r²SCAN can give a metal moments that are too large, or that the real one lacks, and can choose the wrong order."], "caution": "The crystal's structure or ground state is in some doubt; see the notes after the results.", "values": {"unscreened_plasma_energy_of_free_electrons_eV": 6.89, "lowest_plasmon_eV": 8.01, "interband_onset_eV": null, "reflectance_percent": {"450 nm": 70, "550 nm": 72, "633 nm": 75, "650 nm": 75}, "permittivity_at_633_nm": {"ε1": -20, "ε2": 23}, "interband_ε2": {"0.5 eV": 76, "0.75 eV": 58, "1 eV": 44, "1.25 eV": 39, "1.5 eV": 31, "2 eV": 22, "3 eV": 11, "5 eV": 4.8}, "plasmonic_quality_−ε1/ε2_at_633_nm": 0.86, "colour_CIELAB": {"L*": 88, "a*": 1, "b*": 2, "C*": 2}, "sunlight_absorbed_by_an_opaque_piece_percent": 24, "daylight_through_a_10_nm_film_percent": 19, "absorption_of_a_small_sphere_in_water_um2_per_um3": {"400 to 700 nm": 12, "700 to 1350 nm": 2.7}, "mean_interband_ε2_from_800_to_2500_nm": 47}, "structure": {"cell": {"a": 3.894}, "sites": [["Rh", "1a", 0, 0, 0], ["Pd", "3c", 0, 0.5, 0.5]], "relaxed_in": "r²SCAN", "starting_structure": "a calculated one from the Alexandria database"}, "ground_state": {"method": "r²SCAN", "program": "dft", "energy_above_hull_meV_per_atom": 83, "magnetic_order": "ferromagnetic"}, "notes_on_the_results": {"notes": ["With the transitions between bands, the lowest plasmon lies at 8.01 eV, where the mean ε₁ rises through zero and ε₂, with the free electrons' part, is 1.4.", "The mean ε₂ of the transitions between bands is already over 1 at 0.3 eV, the lowest energy that is looked at, so no onset is given. A clear window, in which it stays under 1 just above the plasmon, is looked for only where the plasmon lies under 5 eV.", "The absorption of a small sphere of it in water has no strong, clear peak between 0.5 and 5 eV, but rises to 110 μm² per μm³ by 5 eV. The sphere's plasmon needs ε₁ near −3.5 and a small ε₂.", "The remaining notes are on the crystal's structure and ground state.", "Another structure of this formula, one from the Materials Project in space group I4/mmm, lies 25 meV per atom below the crystal.", "The ground state leaves out spin–orbit coupling, which is strong on Rh, and can change or remove the moments, and with them the order and any gap."]}, "run_times": {"this_property": ["r²SCAN single point with independent-particle optics (4 atoms, 3,456 k-points, 77 bands, k·p interpolation between the k-points, spin-polarised): 2.2 min on 4 vCPUs (Intel Xeon)."]}}